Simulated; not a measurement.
{"formula": "Li3RuCl8", "space_group": "C222", "property": "band gap", "method": {"name": "HSE06, without phonons or spin–orbit coupling", "program": "dft", "known_error": "In our one test on a magnet of a 4d or 5d metal HSE06's gap was about 2 eV wider than the measured one, and in 44 magnetic insulators of 3d metals it missed by 0.7 eV on average."}, "notes": ["Whether the gap is direct is judged in the zone of the magnetic cell, which is twice as large as the crystal's primitive cell and folds its bands.", "The remaining notes are on the crystal's structure and ground state.", "r²SCAN can choose the wrong magnetic order, or give one to a crystal that really has none."], "caution": "The crystal's structure or ground state is in some doubt; see the notes after the results.", "structure": {"cell": {"a": 7.389, "b": 9.924, "c": 7.392}, "sites": [["Li", "2a", 0, 0, 0], ["Li", "4k", 0.25, 0.25, 0.8112], ["Ru", "2d", 0, 0, 0.5], ["Cl", "4g", 0, 0.2412, 0], ["Cl", "4h", 0, 0.2306, 0.5], ["Cl", "8l", 0.2241, 0.0026, 0.7212]], "relaxed_in": "r²SCAN", "starting_structure": "a calculated one from the Alexandria database"}, "values": {"band_gap_eV": 0.9, "gap_type": "direct", "least_direct_gap_eV": 0.9}, "ground_state": {"method": "r²SCAN", "program": "dft", "energy_above_hull_meV_per_atom": 48, "band_gap_eV": 0.31, "magnetic_order": "antiferromagnetic"}, "notes_on_the_results": {"notes": ["The remaining notes are on the crystal's structure and ground state.", "The ground state leaves out spin–orbit coupling, which is strong on Ru, and can change or remove the moments, and with them the order and any gap."]}, "run_times": {"this_property": ["HSE06 single point with band energies (24 atoms, 16 k-points, bands at 6 k-points, spin-polarised): 93 s on 16 vCPUs (Intel Xeon).", "HSE06 single point with band energies (24 atoms, 16 k-points, bands at 6 k-points, spin-polarised): 55 s on 32 vCPUs (Intel Xeon).", "PBEsol+U single point, 4 runs (24 atoms, 9 k-points, spin-polarised): 15 to 19 s each on 4 vCPUs (Intel Xeon), summing to 70 s.", "PBEsol+U search for the lowest filling of the orbitals (24 atoms, 9 k-points, spin-polarised, light settings): 73 s on 4 vCPUs (Intel Xeon).", "Together these used 64 vCPU-minutes."]}}